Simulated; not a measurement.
{"formula": "AgPd3O6", "space_group": "Cmmm", "property": "plasma frequency and Fermi velocity", "method": {"name": "r²SCAN", "program": "The DFT code and BoltzTraP2 26.3.1", "known_error": "In our tests on 28 metals, its plasma frequencies missed the measured ones by 13% in the median and were mostly too high, most of all in the magnets Fe and FeSn, at 1.7 and 2.6 times the measured."}, "notes": ["BoltzTraP2 interpolated the bands from 784 irreducible k-points. The sums over the Fermi surface are at 300 K, without spin–orbit coupling. The plasma frequency is Drude's, unscreened. All electrons are taken to have one mean free path λ, which isn't calculated. Correlations that make electrons heavier are left out.", "These are the figures of the magnetic order that is given, and can change much with that order.", "The remaining notes are on the crystal's structure and ground state.", "Without a U, r²SCAN can turn an insulating oxide or halide with moments into a metal.", "r²SCAN can give a metal moments that are too large, or that the real one lacks, and can choose the wrong order."], "values": {"plasma_frequency_eV": 1.84, "rms_fermi_velocity_1e5_m_per_s": 2.73, "resistivity_times_mean_free_path_1e-16_ohm_m2": 42.1, "lowest_plasma_frequency_eV": 1.48, "highest_plasma_frequency_eV": 2.25, "resistivity_times_mean_free_path_along_best_axis_1e-16_ohm_m2": 28.3, "resistivity_times_mean_free_path_along_worst_axis_1e-16_ohm_m2": 62.8, "spin_polarisation_of_current_percent": -56}, "structure": {"cell": {"a": 7.262, "b": 10.221, "c": 3.081}, "sites": [["Ag", "2a", 0, 0, 0], ["Pd", "2b", 0.5, 0, 0], ["Pd", "4f", 0.25, 0.25, 0.5], ["O", "4j", 0, 0.1617, 0.5], ["O", "8p", 0.2012, 0.3711, 0]], "relaxed_in": "r²SCAN", "starting_structure": "a calculated one from the Open Quantum Materials Database"}, "ground_state": {"method": "r²SCAN", "program": "dft", "energy_above_hull_meV_per_atom": 0, "magnetic_order": "ferromagnetic"}, "notes_on_the_results": {"notes": ["The plasma frequency is 2.25 eV along c, 1.72 along a and 1.48 along b, with a root mean square of 1.84.", "The resistivity times λ is 28.3 × 10⁻¹⁶ Ω m² along c, 49.8 along a and 62.8 along b, with a harmonic mean of 42.1.", "The mean plasma frequency is 0.87 eV for the majority spin and 1.63 eV for the minority spin, which add in squares. In these sums the two spins have 0.08 and 0.12 states per eV and atom, with root-mean-square velocities of 2.02 and 3.13 × 10⁵ m/s. With one relaxation time, the current's spin polarisation is 56%, in favour of the minority spin."]}, "run_times": {"this_property": ["r²SCAN single point with band energies, 5 runs (10 atoms, 768 k-points, spin-polarised): from 18 s (bands at 120 k-points) to 30 s (bands at 784 k-points) on 16 vCPUs (AMD EPYC), summing to 1.9 min.", "BoltzTraP2, band interpolation and Boltzmann transport, 3 runs (10 atoms, 5 bands): from 3 s (120 irreducible k-points) to 6 s (784 irreducible k-points) on 4 vCPUs (AMD EPYC), summing to 13 s.", "Together these used 32 vCPU-minutes."]}}